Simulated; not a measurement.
{"formula": "ZrGeF6", "space_group": "Cmme", "property": "one free layer's structure and bands, and the energy to peel it off the crystal", "method": {"name": "r²SCAN+rVV10, with HSE06 for the gap that is marked so", "program": "dft", "known_error": "In our tests its exfoliation energies lay within the wide scatter of measurements for three crystals and 35% under the one measurement for a fourth, the gaps of 11 monolayers were on average a fifth narrower than tunnelling spectra give on a substrate (which itself narrows them), and the ionisation energies of three dichalcogenides were within 0.15 eV of the usual values on a substrate, so that with the narrow gaps their affinities came out 0.4 to 0.6 eV too large, while wide-gap BN's ionisation energy was 1.5 eV too small. Those tests were all without HSE06."}, "notes": ["Energies are for each Å² that the layer has in the crystal.", "Here k is in the reciprocal vectors of the layer's cell.", "The layer's values leave out spin–orbit coupling.", "The shortest contact between the crystal's layers is F–F.", "The layer was relaxed with about 14 Å of vacuum between its images, keeping its symmetry, and wasn't tested for distortions or unstable vibrations. Its cell is converged to about 0.3% by its stress, with any steps made between relaxations in fixed cells.", "The space group and the ground state are the bulk crystal's, as are the sizes of the errors in the later notes, though their warnings about the method hold for the layer too.", "The remaining notes are on the crystal's structure and ground state.", "The gap of a halide in r²SCAN+rVV10 is typically 25 to 35% too narrow, by our tests."], "caution": "Some of these results are doubtful; see the notes after them.", "structure": {"free_layer": {"layer_group_in_its_standard_setting": "cmme", "cell": {"a": 6.251, "b": 6.251, "gamma": 110.49}, "columns": ["element", "x", "y", "height_Å"], "atoms": [["Zr", 0.25, 0.25, 0.0], ["Zr", 0.75, 0.75, 0.0], ["Ge", 0.75, 0.25, -2.437], ["Ge", 0.25, 0.75, 2.437], ["F", 0.0464, 0.3042, -1.52], ["F", 0.4536, 0.1958, -1.52], ["F", 0.6958, 0.9536, -1.52], ["F", 0.8042, 0.5464, -1.52], ["F", 0.0899, 0.9101, -0.734], ["F", 0.4101, 0.5899, -0.734], ["F", 0.5899, 0.4101, 0.734], ["F", 0.9101, 0.0899, 0.734], ["F", 0.1958, 0.4536, 1.52], ["F", 0.3042, 0.0464, 1.52], ["F", 0.5464, 0.8042, 1.52], ["F", 0.9536, 0.6958, 1.52]], "relaxed_in": "r²SCAN+rVV10"}, "bulk_crystal": {"cell": {"a": 7.236, "b": 11.092, "c": 5.272}, "sites": [["Zr", "4a", 0.25, 0, 0], ["Ge", "4g", 0, 0.25, 0.4365], ["F", "8m", 0, 0.0664, 0.8252], ["F", "16o", 0.1766, 0.1358, 0.2495]], "relaxed_in": "r²SCAN+rVV10", "starting_structure": "a guess, made by putting other elements into another crystal's structure, and relaxing or resizing it with learned potentials"}}, "values": {"exfoliation_energy_meV_per_Å2": 19.4, "exfoliation_energy_meV_per_atom": 49, "exfoliation_energy_without_relaxing_the_layer_meV_per_Å2": 25.9, "layer_band_gap_eV": 5.03, "layer_gap_is_direct": null, "layer_least_direct_gap_eV": 5.06, "layer_least_direct_gap_at": "k = (0.5, −0.5)", "layer_band_gap_hse06_eV": 6.05, "layer_ionisation_energy_eV": 7.39, "layer_electron_affinity_eV": 2.37, "layer_magnetic_order": "none", "layer_thickness_between_outermost_nuclei_Å": 4.87, "layer_strain_when_freed_percent": {"least": -7.4, "greatest": -1.5}, "layer_spacing_in_the_crystal_Å": 5.27, "shortest_contact_between_layers_Å": 2.85}, "ground_state": {"method": "r²SCAN+rVV10", "program": "dft", "energy_above_hull_meV_per_atom": 43, "magnetic_order": "none"}, "notes_on_the_results": {"notes": ["The layer's gap comes out indirect, with its valence top at Γ and its conduction bottom at k = (0.5, −0.5), but by under 0.1 eV, too little for the method to settle.", "In HSE06, by the DFT code, at the same positions and without spin–orbit coupling, the layer's gap is 6.05 eV, direct or nearly so. The crystal's gap in HSE06 is 5.93 eV.", "The remaining notes are on the crystal's structure and ground state.", "Another structure of this formula, one built by analogy with a form of ZrSnF₆, in space group P2/c, lies 25 meV per atom below the crystal."]}, "run_times": {"this_property": ["r²SCAN+rVV10 single point, 6 runs (16 atoms): from 9 s to 16 s (both of those: 96 k-points) on 4 vCPUs (AMD EPYC), summing to 78 s.", "r²SCAN+rVV10 single point, 3 runs (16 atoms, 96 k-points): 6 s each on 16 vCPUs (AMD EPYC), summing to 18 s.", "r²SCAN+rVV10 relaxation in a fixed cell, 10 runs (16 atoms, 16 k-points, cell with vacuum): from 7 s (4 steps) to 14 s (6 steps) on 16 vCPUs, summing to 95 s.", "r²SCAN+rVV10 single point with band energies, 2 runs (16 atoms, 16 k-points, cell with vacuum): 6 s (bands at 12 k-points) and 10 s (bands at 34 k-points) on 16 vCPUs (AMD EPYC).", "HSE06 single point with band energies, 2 runs (16 atoms): 13 s (36 k-points, bands at 6 k-points) and 15 s (9 k-points, bands at 2 k-points, cell with vacuum) on 16 vCPUs (AMD EPYC).", "Together these used 47 vCPU-minutes."]}}